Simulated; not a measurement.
{"step": "MoOI2* → MoI2* + O*", "face": "Mo₃Si(110)", "about": "Part of a network of reactions for the thermal atomic layer deposition of Mo3Si on itself. The slab was cut from the crystal at rev-vdW-DF2's lattice (a = 4.891 Å), and is 6.7 Å thick, with its lowest 44% of atoms held and Si outermost. In rev-vdW-DF2 it had the lowest surface energy of 15 endings of 5 low-index faces that aren't polar, each in its smallest cell, at chemical potentials midway between those of the film's equilibria with its two neighbouring solids. In rev-vdW-DF2's tests of this slab with Cl, CO and an adatom, a finer k-mesh than the energies' moved an energy of adsorption by up to 0.008 eV (0.5%), a wider cell (where the site was the same) by 0.005 eV (0.3%), and more held layers by 0.05 eV (3.1%), where the percentages are of those energies' mean size.", "method": "Plane-wave PAW DFT in our DFT code. rev-vdW-DF2 made the structures and vibrations, from starts that learned potentials proposed, and r²SCAN+rVV10, optB88-vdW and RPBE are single points on those structures. optB88-vdW is close kin to rev-vdW-DF2, so their agreement shows little, and RPBE has no dispersion, so it binds large fragments too weakly. A star marks what is adsorbed. Each fragment is alone in its cell on a clean face, where a film that grows is crowded and rough. Energies are electronic, with no zero-point energy unless they say so. The slab is Mo48Si24, with its lowest 32 atoms held, in a cell of 1.35 nm² by 22.5 Å, with a dipole correction. Its k-mesh is 2×2 shifted for structures and 3×3 shifted for energies, which are extrapolated from a Gaussian smearing of 0.2 eV. Each energy had a search for lower electronic states. rev-vdW-DF2's also tested for a magnet, and the other methods have spin only where it found one. Wavenumbers are with the slab held still, so by the reduced mass the stretch of a bond to one of its atoms is too low, by up to about half where that atom is much the lighter. Reactants and products are each at their lowest found, and apart, from runs that aren't among those timed here. Atoms count as bonded within 1.22 times the sum of their covalent radii plus 0.1 Å, and hollows of different stacking aren't told apart.", "search": "The learned potential PET-MAD began 18 scans and 40 guesses with the bonds half made, and refined the lowest, which it also tried at 24 other places. Another learned potential climbed from 32 copies of the lowest tops. DFT tried 4 of the lowest paths, and a lower one may exist. Moves between sites and conformers are taken to be faster than the step. One calculator jumped between all these structures, which is the likely cause of any warning on its trajectory's energy.", "known_errors": ["Against 15 barriers of small molecules on Ru, Rh, Ir and NiAl, derived from measurements (three are those of functionals that match molecular beams, one of them RPBE), the mean absolute error was 0.41 eV (46% of the mean size) in rev-vdW-DF2, 0.50 (55%) in r²SCAN+rVV10, 0.35 (39%) in optB88-vdW and 0.16 (18%) in RPBE. On average rev-vdW-DF2 put the 7 from the gas 0.56 eV (77%) too low, the 5 splittings on the surface 0.29 eV (31%) too low and the 3 recombinations 0.28 eV (22%) too high. In rev-vdW-DF2, 29 differences between them of over 0.2 eV (0.87 on average) were 58% off, and 86% had the right sign. So rev-vdW-DF2 missed our pass mark (0.2 eV and 25%, with differences under 50% off and 85% right in sign). RPBE met it. Trends between faces are barely tested. No measured case had a halogen, a precursor or a large ligand, or was on Mo or a silicide.", "In all 26 whole reactions that were checked against tabulated enthalpies (of metal halides, carbonyls and RuO₄), all four methods put the way from the gaseous precursor to the film too far uphill, by a mean 1.6 to 1.9 eV a molecule (47% to 57% of the mean size). Their spread doesn't show this error, and how it's shared among the steps is unknown.", "A random 162 steps were searched again on PET-MAD alone, about three times as hard and from another seed. In rev-vdW-DF2 its top was over 0.1 eV lower (about 14% of a typical barrier) in 24, and that much higher in 11. Only 10 of the lower ones were converged saddles that lead to the products, and those were at most 0.5 eV lower.", "As a test of the program alone, VASP made r²SCAN+rVV10 single points on the same structures for 1099 steps of smaller fragments without spin. Its barriers differed from our DFT code's by a mean 0.004 eV (0.6% of their mean size), and by at most 0.03."], "outcome": "The top is a saddle that was converged on DFT's forces, with a negative curvature along its mode. DFT relaxations from its two sides gave the structures before and after it. Those could stop at 0.05 eV/Å, so either may be a shelf and no true minimum.", "top_above_the_reactants_eV": {"rev-vdW-DF2": 0.87, "r²SCAN+rVV10": 0.91, "optB88-vdW": 0.84, "RPBE": 0.84, "range": "0.07 eV, 8% of their mean size (0.07 eV without RPBE)"}, "reaction_energy_eV": {"rev-vdW-DF2": 0.26, "r²SCAN+rVV10": 0.31, "optB88-vdW": 0.24, "RPBE": 0.15, "range": "0.16 eV, 67% of their mean size (0.07 eV without RPBE)", "signs": "agree"}, "rates": {"about": "By transition-state theory, at kT/h over the highest in free energy of the top and the two sides, with no tunnelling, diffusion or count of equivalent paths. Where two fragments meet, a constant is per site, and is to be multiplied by both coverages. The adsorbate's atoms vibrate harmonically on a rigid slab, with imaginary modes and those under 50 cm⁻¹ raised to that, which understates the entropy of what is loosely bound.", "°C": [200, 300, 400], "forward": {"rev-vdW-DF2_zero_point_change_to_the_top_eV": -0.02, "rev-vdW-DF2_prefactor_over_the_top_at_300_°C_per_s": "2.7e+12", "log10_rate_constant_per_s": {"rev-vdW-DF2": [3.3, 5.0, 6.1], "r²SCAN+rVV10": [2.9, 4.6, 5.7], "optB88-vdW": [3.6, 5.2, 6.3], "RPBE": [3.6, 5.1, 6.2], "range": [0.7, 0.6, 0.6], "range_without_RPBE": [0.7, 0.6, 0.6]}}, "backward": {"rev-vdW-DF2_zero_point_change_to_the_top_eV": -0.01, "rev-vdW-DF2_prefactor_over_the_top_at_300_°C_per_s": "2.5e+12", "log10_rate_constant_per_s": {"rev-vdW-DF2": [6.1, 7.2, 8.0], "r²SCAN+rVV10": [6.1, 7.2, 8.0], "optB88-vdW": [6.1, 7.2, 8.0], "RPBE": [5.1, 6.4, 7.3], "range": [1.0, 0.8, 0.7], "range_without_RPBE": [0.0, 0.0, 0.0]}}}, "in_rev-vdW-DF2": {"apart": {"MoOI2*": "Mo to 3 Mo and 2 Si; I to 1 Mo and 1 Si; I to 1 Mo; O to 1 Mo and 1 Si", "MoI2*": "Mo to 5 Mo and 2 Si; I to 1 Mo (×2)", "O*": "O to 2 Mo and 1 Si"}, "along_the_path": {"before": {"eV_against_the_top_on_the_structures_mesh": -0.21, "parting_Mo1–O4_Å": 1.95, "bonded": "Mo to 4 Mo and 2 Si; I to 1 Mo and 1 Si; I to 1 Mo; O to 1 Si"}, "top": {"eV_against_the_top_on_the_structures_mesh": 0.0, "parting_Mo1–O4_Å": 2.15, "bonded": "Mo to 5 Mo and 2 Si; I to 1 Mo (×2); O to 1 Mo and 1 Si"}, "after": {"eV_against_the_top_on_the_structures_mesh": -0.23, "parting_Mo1–O4_Å": 3.04, "bonded": "Mo to 4 Mo and 2 Si; I to 1 Mo (×2); O to 2 Mo and 1 Si"}}, "at_the_top": {"bonds_to_the_slab_Å": {"Mo1–Si(s)": [2.45, 2.54], "Mo1–Mo(s)": [2.51, 3.0, 3.02, 3.25, 3.45], "I2–Mo(s)": [2.92], "I3–Mo(s)": [2.9], "O4–Si(s)": [1.7], "O4–Mo(s)": [2.34]}, "own_bonds_Å": {"Mo1–I2": 2.74, "Mo1–I3": 2.78, "Mo1–O4": 2.15}, "bader_charge_e": -1.39, "bader_charges_e": {"Mo1": 0.65, "I2": -0.35, "I3": -0.34, "O4": -1.35}, "work_function_eV": {"clean": 4.7, "with_it": 4.85}, "d_band_centre_of_the_bonded_atoms_when_clean_eV": -0.35, "largest_move_of_a_slab_atom_Å": 0.3, "wavenumbers_cm-1": "33 37 56 77 89 110 140 179 191 216 264 599", "structure_Å": "Mo1 0.00 0.00 0.87; I2 -0.15 2.24 2.44; I3 -0.19 -2.29 2.42; O4 2.09 -0.49 0.81; Mo(s) -0.06 0.05 -1.64; Mo(s) 1.93 -1.37 -1.36; Mo(s) -2.03 1.48 -1.49; Mo(s) 0.32 2.72 -0.40; Mo(s) -0.46 -2.66 -0.44; Si(s) 2.18 1.04 0.08; Si(s) -2.20 -0.73 0.10"}}, "doubts": ["Some of these results are doubtful; see the notes after them."], "notes_on_the_results": {"doubts": ["On a rigid slab the saddle has no imaginary mode, so its lowest one is left out of the rates."]}, "run_times": ["a search for a fragment's poses with the learned potential PET-MAD (76 atoms): 618 s on 16 vCPUs (Intel Xeon).", "a search for a step's saddles with the learned potential PET-MAD (76 atoms): 731 s on 16 vCPUs (Intel Xeon).", "rev-vdW-DF2 search for a saddle and its ends in our DFT code, with the learned potential PET-MAD choosing the steps, 2 runs (76 atoms): 1,162 to 1,569 s each on 16 vCPUs (Intel Xeon).", "rev-vdW-DF2 relaxation of a slab in our DFT code (72 atoms): 31 s on 16 vCPUs (AMD EPYC).", "rev-vdW-DF2 single point on a slab in our DFT code, with a search for lower electronic states, 3 runs (72 to 76 atoms): 19 to 264 s each on 16 vCPUs (AMD EPYC).", "r²SCAN+rVV10 single point on a slab in our DFT code, with a search for lower electronic states, 2 runs (72 to 76 atoms): 95 to 166 s each on 16 vCPUs (AMD EPYC).", "optB88-vdW single point on a slab in our DFT code, with a search for lower electronic states, 2 runs (72 to 76 atoms): 30 to 54 s each on 16 vCPUs (AMD EPYC).", "RPBE single point on a slab in our DFT code, with a search for lower electronic states, 2 runs (72 to 76 atoms): 38 to 39 s each on 16 vCPUs (AMD EPYC).", "searches for saddles and their ends with a learned potential, and not DFT (76 atoms): 24 s on one shared H100.", "rev-vdW-DF2 force constants of an adsorbate by finite differences in our DFT code (76 atoms): 286 s on 16 vCPUs (AMD EPYC)."]}